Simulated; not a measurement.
{"formula": "Ba2YbCu3O7", "space_group": "Pmmm", "property": "surface energy and work function", "of": {"face": "(0 1 1)", "terminations": ["O, with O at 0.14 Å and YbCu at 0.58 Å beneath it as cut", "Ba, with Cu at 0.15 Å beneath it as cut"]}, "method": {"name": "r²SCAN on a slab", "program": "dft", "known_error": "In our r²SCAN tests on four faces of Fe and Ni, work functions were 0.25 to 1.0 eV too low, and Fe's mean surface energy matched measurement; other magnets' are untested."}, "notes": ["The slab was started in the crystal's magnetic order, and no other was tried at the face.", "Its f electrons can settle in other orbitals than the crystal's, which isn't checked directly. In our tests that moved a metal's surface energy by about 0.1 J/m², and made an oxide's far too high.", "The surface stress is rough: in our test on one face of a metal, it went from 0.8 to 1.9 N/m with the mesh and the thickness.", "The moments are sizes, for each element's outermost atoms, however deep those lie. Each is within a sphere whose radius is about 0.4 of its atom's shortest bond, so a change in that bond at the face changes the value by that alone.", "The cut breaks 17.2 Ba–O (2.72 to 3.00 Å), 8.6 Cu–O (1.93 to 2.30 Å) and 4.3 Yb–O (2.38 Å) bonds per nm², for the two new faces together.", "The slab's two sides differ, so its energy and stress are their means, and any pair of numbers is in the order of the terminations.", "The slab is bare and stoichiometric. A learned potential (PET-OMat) chose its cut and starting positions, from which r²SCAN relaxed it, with its middle held. A reconstruction may have been missed, and no other thickness was tried.", "The values leave out spin–orbit coupling.", "The remaining notes are on the crystal's structure and ground state.", "r²SCAN binds trivalent Yb too weakly, by about 0.6 eV for each Yb atom beyond its usual error, and divalent YbCl₂ by 0.4, in our tests against measurement. It also puts Yb's filled 4f levels too high, which narrows the gap of a compound of divalent Yb or closes it. r²SCAN binds monovalent Cu in oxides too weakly against divalent Cu and the metal, by about 0.1 eV for each Cu atom in our test against measurement. So it makes Cu₂O unstable against CuO and Cu, though the real one is stable.", "r²SCAN can give a metal moments that are too large, or that the real one lacks, and can choose the wrong order."], "caution": "Some of these results are doubtful; see the notes after them.", "values": {"mean_surface_energy_J_per_m2": 1.24, "work_function_eV": [5.51, 2.85], "mean_tensile_surface_stress_averaged_over_directions_N_per_m": 2.3, "outer_atoms_move_out_from_slab_middle_A": [{"O": 0.04}, {"Ba": -0.19}], "moment_within_spheres_of_topmost_atoms_μB": [{"Yb": 0.86, "Cu": 0.44}, {"Yb": 0.84, "Cu": 0.22}], "their_moment_within_spheres_in_the_crystal_μB": [{"Yb": 0.88, "Cu": 0.0}, {"Yb": 0.88, "Cu": 0.41}]}, "structure": {"cell": {"a": 3.801, "b": 3.858, "c": 11.616}, "sites": [["Ba", "2q", 0, 0, 0.3173], ["Yb", "1a", 0, 0, 0], ["Cu", "1h", 0.5, 0.5, 0.5], ["Cu", "2t", 0.5, 0.5, 0.1427], ["O", "1d", 0.5, 0, 0.5], ["O", "2r", 0, 0.5, 0.1197], ["O", "2s", 0.5, 0, 0.12], ["O", "2t", 0.5, 0.5, 0.3406]], "relaxed_in": "r²SCAN", "starting_structure": "a calculated one from the Open Quantum Materials Database", "slab": {"atoms": 78, "thickness_A": 11.0, "surface_cell": {"a": 7.6, "b": 12.82, "gamma": 107.2}}}, "ground_state": {"method": "r²SCAN", "program": "dft", "energy_above_hull_meV_per_atom": 9, "magnetic_order": "antiferromagnetic"}, "notes_on_the_results": {"notes": ["Relaxing moves Cu atoms by up to 1.2 Å, so the values are of a face that has rearranged, and may no longer end as it was cut.", "Another cut of this face gives 1.13 J/m², as the mean of its two sides.", "Another cut of this face gives 1.15 J/m².", "The remaining notes are on the crystal's structure and ground state.", "With an open 4f shell on Yb, the crystal may really have a gap: in our tests r²SCAN left none in NaYbS₂, to which HSE06 gave 2.2 eV.", "Spin–orbit coupling takes the ground state's density of states at the Fermi level from 0.20 to 0.13 per eV per atom."]}, "run_times": {"this_property": ["The learned potential PET-OMat, first guess at the structure, which DFT may not use (26 atoms): 12 s on 4 vCPUs (AMD EPYC).", "The learned potential PET-OMat, screening and relaxations of candidate slabs, 4 runs: from 44 s (at most 96 atoms, 1 face) to 3.6 min (at most 127 atoms, 5 faces) on 16 vCPUs (AMD EPYC), summing to 8.7 min.", "r²SCAN relaxation in a fixed cell, 5 runs (spin-polarised, cell with vacuum): from 1.7 min (26 atoms, 49 k-points, 5 steps) to 15 min (78 atoms, 15 k-points, 7 steps) on 16 vCPUs (AMD EPYC), summing to 50 min.", "r²SCAN single point, 8 runs (spin-polarised): from 1.9 min (26 atoms, 100 k-points, cell with vacuum) to 17 min (78 atoms, 40 k-points, cell with vacuum) on 16 vCPUs (AMD EPYC), summing to 71 min.", "Together these used 35 vCPU-hours.", "These runs were for 5 cuts of its faces together."]}}